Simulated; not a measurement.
{"series": "The Pd–S system: Hall coefficients", "what_changes": "the structure, and the share of S where the formulas differ", "about": "These values are gathered from the members' own records, and the series may have further members that aren't given here. A pair of members is compared in the methods that have both. The methods disagree on it if two put it in opposite orders, each by more than any stated margin, and it's otherwise too close to tell if one is within that margin. Signs are counted likewise. A percentage is null where the mean size is within the margin. Agreement between methods doesn't show that they're right.", "quantities": [{"quantity": "the mean weak-field Hall coefficient at 295 K, for equal mean free paths, in 1e-10 m³/C", "methods_and_checks": ["Plane-wave PAW DFT, on perfect crystals at zero pressure, some of which may really be disordered, or stable only at another pressure or temperature. The main method is r²SCAN. Every method takes the main one's 0 K lattice. The transport is semiclassical, and the scattering isn't calculated: all states are assumed to have equal paths. The mean is a third of the Hall tensor's trace, and is negative for electrons. Our Hall coefficients missed their lab check, which was fixed beforehand for equal paths. In 15 nonmagnetic compounds at room temperature, two of them silicides and none an aluminide, the main method's differed from the measured ones by a median 59%, with one sign wrong, and 5 of 14 elements' signs were wrong too. For equal times the compounds' differed by 57%, with no sign wrong. With the phonons' own scattering they differed by 39%, with no sign wrong, in the 14 that gave a value. Most of the measurements are of films or were read off figures, and three doubtful ones were left out. Other studies of three of our worst misses, which we looked for only afterwards, differ from those used by up to tenfold and lie nearer to ours, so these figures may overstate our errors up to twofold."], "members": [{"member": "Pd4S (P-42_1c)", "note": "In HSE06 the program warned of a possible lower state, with a gap or unpaired spins, though true metals can get that warning too. None was searched for. The mean Hall coefficient's sign depends on the scattering: r²SCAN's for equal paths is the opposite of that for equal times, and so may be wrong. In r²SCAN its bands' parts of the mean Hall coefficient for equal paths nearly cancel, so unequal scattering could change even its sign.", "r²SCAN": 1.81, "PBEsol": 2.04, "LAK": 1.4, "HSE06": 1.35, "r²SCAN with spin–orbit coupling": 2.07}, {"member": "Pd3S (Cmcm)", "note": "In HSE06 the program warned of a possible lower state, with a gap or unpaired spins, though true metals can get that warning too. None was searched for. The mean Hall coefficient's sign depends on the scattering: r²SCAN's for equal paths is the opposite of that for equal times, and so may be wrong. In r²SCAN its bands' parts of the mean Hall coefficient for equal paths nearly cancel, so unequal scattering could change even its sign. In r²SCAN its ρλ differs 2.2-fold between directions, so a polycrystal's Hall coefficient can lie far from this mean.", "r²SCAN": 0.253, "PBEsol": 3.14, "LAK": -2.87, "HSE06": 0.188, "r²SCAN with spin–orbit coupling": -0.627}, {"member": "Pd16S7 (I-43m)", "note": "In HSE06 the program warned of a possible lower state, with a gap or unpaired spins, though true metals can get that warning too. None was searched for. In r²SCAN its bands' parts of the mean Hall coefficient for equal paths nearly cancel, so unequal scattering could change even its sign.", "r²SCAN": 2.78, "PBEsol": 4.59, "LAK": 1.2, "HSE06": 3.0, "r²SCAN with spin–orbit coupling": 3.72}], "agreement": {"margin": 0.05, "all methods": {"on_each_member's_sign": {"agree": 2, "disagree": 1}, "on_each_pair's_order": {"agree": 1, "disagree": 2}}, "PBEsol against r²SCAN": {"on_each_member's_sign": {"agree": 3, "disagree": 0}, "on_each_pair's_order": {"agree": 2, "disagree": 1}, "mean_difference": 1.64, "mean_absolute_difference_as_percent_of_the_mean_size": 101.7, "mean_absolute_difference_in_changes_between_members_as_percent_of_their_mean_size": 105.1}, "LAK against r²SCAN": {"on_each_member's_sign": {"agree": 2, "disagree": 1}, "on_each_pair's_order": {"agree": 2, "disagree": 1}, "mean_difference": -1.7, "mean_absolute_difference_as_percent_of_the_mean_size": 105.6, "mean_absolute_difference_in_changes_between_members_as_percent_of_their_mean_size": 107.4}, "HSE06 against r²SCAN": {"on_each_member's_sign": {"agree": 3, "disagree": 0}, "on_each_pair's_order": {"agree": 3, "disagree": 0}, "mean_difference": -0.102, "mean_absolute_difference_as_percent_of_the_mean_size": 15.4, "mean_absolute_difference_in_changes_between_members_as_percent_of_their_mean_size": 26.9}, "r²SCAN with spin–orbit coupling against r²SCAN": {"on_each_member's_sign": {"agree": 2, "disagree": 1}, "on_each_pair's_order": {"agree": 3, "disagree": 0}, "mean_difference": 0.107, "mean_absolute_difference_as_percent_of_the_mean_size": 42.9, "mean_absolute_difference_in_changes_between_members_as_percent_of_their_mean_size": 72.0}}}, {"quantity": "the mean weak-field Hall coefficient at 295 K, for equal relaxation times, in 1e-10 m³/C", "methods_and_checks": ["Plane-wave PAW DFT, on perfect crystals at zero pressure, some of which may really be disordered, or stable only at another pressure or temperature. The main method is r²SCAN. Every method takes the main one's 0 K lattice. The transport is semiclassical, and the scattering isn't calculated: all states are assumed to have equal times. The mean is a third of the Hall tensor's trace, and is negative for electrons. Our Hall coefficients missed their lab check, which was fixed beforehand for equal paths. In 15 nonmagnetic compounds at room temperature, two of them silicides and none an aluminide, the main method's differed from the measured ones by a median 59%, with one sign wrong, and 5 of 14 elements' signs were wrong too. For equal times the compounds' differed by 57%, with no sign wrong. With the phonons' own scattering they differed by 39%, with no sign wrong, in the 14 that gave a value. Most of the measurements are of films or were read off figures, and three doubtful ones were left out. Other studies of three of our worst misses, which we looked for only afterwards, differ from those used by up to tenfold and lie nearer to ours, so these figures may overstate our errors up to twofold."], "members": [{"member": "Pd4S (P-42_1c)", "note": "In HSE06 the program warned of a possible lower state, with a gap or unpaired spins, though true metals can get that warning too. None was searched for. The mean Hall coefficient's sign depends on the scattering: r²SCAN's for equal paths is the opposite of that for equal times, and so may be wrong. In r²SCAN its bands' parts of the mean Hall coefficient for equal paths nearly cancel, so unequal scattering could change even its sign.", "r²SCAN": -0.059, "PBEsol": -0.15, "LAK": -0.13, "HSE06": -0.126, "r²SCAN with spin–orbit coupling": -0.443}, {"member": "Pd3S (Cmcm)", "note": "In HSE06 the program warned of a possible lower state, with a gap or unpaired spins, though true metals can get that warning too. None was searched for. The mean Hall coefficient's sign depends on the scattering: r²SCAN's for equal paths is the opposite of that for equal times, and so may be wrong. In r²SCAN its bands' parts of the mean Hall coefficient for equal paths nearly cancel, so unequal scattering could change even its sign. In r²SCAN its ρλ differs 2.2-fold between directions, so a polycrystal's Hall coefficient can lie far from this mean.", "r²SCAN": -4.59, "PBEsol": -1.91, "LAK": -6.17, "HSE06": -4.48, "r²SCAN with spin–orbit coupling": -6.66}, {"member": "Pd16S7 (I-43m)", "note": "In HSE06 the program warned of a possible lower state, with a gap or unpaired spins, though true metals can get that warning too. None was searched for. In r²SCAN its bands' parts of the mean Hall coefficient for equal paths nearly cancel, so unequal scattering could change even its sign.", "r²SCAN": 13.1, "PBEsol": 14.6, "LAK": 11.1, "HSE06": 12.7, "r²SCAN with spin–orbit coupling": 15.9}], "agreement": {"margin": 0.05, "all methods": {"on_each_member's_sign": {"agree": 3, "disagree": 0}, "on_each_pair's_order": {"agree": 3, "disagree": 0}}, "PBEsol against r²SCAN": {"on_each_member's_sign": {"agree": 3, "disagree": 0}, "on_each_pair's_order": {"agree": 3, "disagree": 0}, "mean_difference": 1.36, "mean_absolute_difference_as_percent_of_the_mean_size": 24.1, "mean_absolute_difference_in_changes_between_members_as_percent_of_their_mean_size": 15.7}, "LAK against r²SCAN": {"on_each_member's_sign": {"agree": 3, "disagree": 0}, "on_each_pair's_order": {"agree": 3, "disagree": 0}, "mean_difference": -1.22, "mean_absolute_difference_as_percent_of_the_mean_size": 20.6, "mean_absolute_difference_in_changes_between_members_as_percent_of_their_mean_size": 10.9}, "HSE06 against r²SCAN": {"on_each_member's_sign": {"agree": 3, "disagree": 0}, "on_each_pair's_order": {"agree": 3, "disagree": 0}, "mean_difference": -0.119, "mean_absolute_difference_as_percent_of_the_mean_size": 3.3, "mean_absolute_difference_in_changes_between_members_as_percent_of_their_mean_size": 2.9}, "r²SCAN with spin–orbit coupling against r²SCAN": {"on_each_member's_sign": {"agree": 3, "disagree": 0}, "on_each_pair's_order": {"agree": 3, "disagree": 0}, "mean_difference": 0.115, "mean_absolute_difference_as_percent_of_the_mean_size": 29.6, "mean_absolute_difference_in_changes_between_members_as_percent_of_their_mean_size": 27.5}}}, {"quantity": "the transverse magnetoresistance at 295 K, in 10 T and for a path of 10 nm, in %", "methods_and_checks": ["Plane-wave PAW DFT, on perfect crystals at zero pressure, some of which may really be disordered, or stable only at another pressure or temperature. The main method is r²SCAN. Every method takes the main one's 0 K lattice. The transport is semiclassical, and the scattering isn't calculated: all states are assumed to have equal paths. It's a mean over three axes at right angles, and has no lab check."], "members": [{"member": "Pd4S (P-42_1c)", "note": "In HSE06 the program warned of a possible lower state, with a gap or unpaired spins, though true metals can get that warning too. None was searched for.", "r²SCAN": 1.3, "PBEsol": 1.4, "LAK": 1.4, "HSE06": 1.4, "r²SCAN with spin–orbit coupling": 1.4}, {"member": "Pd3S (Cmcm)", "note": "In HSE06 the program warned of a possible lower state, with a gap or unpaired spins, though true metals can get that warning too. None was searched for.", "r²SCAN": 3.9, "PBEsol": 3.4, "LAK": 4.3, "HSE06": 3.6, "r²SCAN with spin–orbit coupling": 3.5}, {"member": "Pd16S7 (I-43m)", "note": "In HSE06 the program warned of a possible lower state, with a gap or unpaired spins, though true metals can get that warning too. None was searched for.", "r²SCAN": 2.8, "PBEsol": 2.8, "LAK": 2.7, "HSE06": 2.6, "r²SCAN with spin–orbit coupling": 2.7}], "agreement": {"margin": 0.01, "all methods": {"on_each_member's_sign": {"agree": 3, "disagree": 0}, "on_each_pair's_order": {"agree": 3, "disagree": 0}}, "PBEsol against r²SCAN": {"on_each_member's_sign": {"agree": 3, "disagree": 0}, "on_each_pair's_order": {"agree": 3, "disagree": 0}, "mean_difference": -0.133, "mean_absolute_difference_as_percent_of_the_mean_size": 7.5, "mean_absolute_difference_in_changes_between_members_as_percent_of_their_mean_size": 23.1}, "LAK against r²SCAN": {"on_each_member's_sign": {"agree": 3, "disagree": 0}, "on_each_pair's_order": {"agree": 3, "disagree": 0}, "mean_difference": 0.133, "mean_absolute_difference_as_percent_of_the_mean_size": 7.5, "mean_absolute_difference_in_changes_between_members_as_percent_of_their_mean_size": 19.2}, "HSE06 against r²SCAN": {"on_each_member's_sign": {"agree": 3, "disagree": 0}, "on_each_pair's_order": {"agree": 3, "disagree": 0}, "mean_difference": -0.133, "mean_absolute_difference_as_percent_of_the_mean_size": 7.5, "mean_absolute_difference_in_changes_between_members_as_percent_of_their_mean_size": 15.4}, "r²SCAN with spin–orbit coupling against r²SCAN": {"on_each_member's_sign": {"agree": 3, "disagree": 0}, "on_each_pair's_order": {"agree": 3, "disagree": 0}, "mean_difference": -0.133, "mean_absolute_difference_as_percent_of_the_mean_size": 7.5, "mean_absolute_difference_in_changes_between_members_as_percent_of_their_mean_size": 19.2}}}]}